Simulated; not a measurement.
{"material": "GaN with Lu on 8.33% of the cation sites, as a (0001) film at +2% biaxial strain", "series": ["GaN with 4 X on cation sites, in a cell of 48 formula units, as a film at +2% strain: the element X changes", "GaN with 4 Lu on cation sites, in a cell of 48 formula units, as a film: the strain changes", "GaN with n Lu on cation sites, in a cell of 48 formula units, as a film at +2% strain: the number n changes"], "method": "Plane-wave PAW DFT in our DFT code, with static nuclei, in a neutral periodic cell of 48 formula units, Ga44Lu4N48. Structures were searched with the learned potential PET-MAD, which also proposed the steps, and relaxed on r²SCAN+rVV10's forces at the k-point (¼, ¼, ¼). Values in r²SCAN, PBEsol and LDA are each relaxed again in that functional, on its own lattice, and HSE06's are single points on the r²SCAN+rVV10 structures. Energies, gaps and charges are taken on four k-points that include Γ, after a search for lower electronic states, which also tries spin in the main method, and in the others if the gap is narrow. A gap is between the last filled and the first empty level there, a defect's included. The smooth cutoff is centred at 570 eV, or 510 eV in HSE06. The film is a bulk cell with no surfaces, whose plane is held at this strain from the same composition's stress-free wurtzite phase (positive is tensile). Its height is free. The cations are in one fixed quasi-random arrangement. Coordinations are Hoppe's effective ones, with their weighted bond lengths. The layered structure is the wurtzite's own cell, relaxed with each column's mean buckling held at zero, so it needn't be a minimum. Two cells' levels are lined up by the mean electrostatic potential at their N atoms. There is no vibrational, surface or interface energy.", "known_errors": ["The checks against measurements give mean differences, for r²SCAN+rVV10 unless another method is named. Our marks were set beforehand. A value's is in brackets, and changes between compositions or stresses have to be within 50% of their size, with 80% going the right way.", "The lattice constant a, against AlScN and GaScN films: 0.8% off on 13 values (mark 1%); the changes are 31% off; 9 of 9 go the right way. This met our marks.", "The ratio c/a, against AlScN, AlBN, GaScN and ZnMgO films: 0.9% off on 20 values (mark 1.5%); the changes are 33% off; 12 of 12 go the right way. This met our marks.", "The HSE06 gap, against AlScN, AlBN, AlYN and ZnMgO films: 12% off on 13 values (mark 10%); the changes are 39% off; 7 of 8 go the right way. This missed our marks.", "The dopant's share past which rock salt is lower than wurtzite, against where it first appears in films: 33% off on 4 values (mark 25%). This missed our marks. It's 49% against 35 to 40% in AlScN, 37% against 58% in ZnMgO, and 19% against 30% in AlCrN.", "Other dopants weren't checked, nor the effects of vacancies or strain.", "VASP's r²SCAN+rVV10 differs by 1% on 7 energies (of 339 meV per formula unit on average).", "In undoped crystals, on 33 energies (of 350 meV per formula unit on average), the differences from the RPA are 3% for r²SCAN+rVV10, 5% for r²SCAN, 9% for PBEsol, 6% for LDA and 4% for HSE06.", "A doped cell's stress-free phases are searched twice, the second time harder. So a lower form may remain.", "Another quasi-random arrangement of the dopants changed 36 energies between phases by 5% on average, and 27 meV per formula unit at most."], "energy_over_the_wurtzite_phase_meV_per_formula_unit": {"layered hexagonal (held flat)": {"r²SCAN+rVV10": 418.2, "r²SCAN": 419.6, "PBEsol": 396.9, "LDA": 414.2, "HSE06": 427.7, "methods_agree_on_the_sign": "yes"}}, "lowest_of_these": {"r²SCAN+rVV10": "wurtzite", "r²SCAN": "wurtzite", "PBEsol": "wurtzite", "LDA": "wurtzite", "HSE06": "wurtzite"}, "changes": {"from": "GaN with Lu on 8.33% of the cation sites, as a (0001) film at 0% biaxial strain", "the layered hexagonal (held flat) phase's energy over the wurtzite phase's, in meV per formula unit": {"r²SCAN+rVV10": -96.7, "r²SCAN": -87.9, "PBEsol": -92.4, "LDA": -100.0, "HSE06": -88.9, "methods_agree_on_the_sign": "yes"}, "the wurtzite phase's gap, in eV": {"r²SCAN+rVV10": -0.31, "r²SCAN": -0.3, "PBEsol": -0.29, "LDA": -0.3, "HSE06": -0.31, "methods_agree_on_the_sign": "yes"}, "the wurtzite phase's last filled and first empty levels, in eV": {"HSE06": [0.15, -0.16]}}, "phases": {"wurtzite": {"search": "PET-MAD relaxed 17 starts, of which 17 kept this phase, and r²SCAN+rVV10 refined 1.", "r²SCAN+rVV10": {"a_A": 3.286, "c_A": 5.138, "c_over_a": 1.564, "mean_u": 0.3847, "least_and_most_buckling_of_a_column_A": [0.47, 0.63], "volume_per_cation_site_A3": 24.02, "by_element": {"Ga": {"coordination": 4.0, "bond_A": 1.969, "bader_charge_e": 1.65}, "Lu": {"coordination": 4.0, "bond_A": 2.168, "bader_charge_e": 1.98}, "N": {"coordination": 3.9, "bond_A": 1.978, "bader_charge_e": -1.68}}, "mean_stress_in_the_plane_GPa": 7.4}, "r²SCAN": {"a_A": 3.293, "c_A": 5.151}, "PBEsol": {"a_A": 3.29, "c_A": 5.148}, "LDA": {"a_A": 3.259, "c_A": 5.101}, "gap_eV": {"r²SCAN+rVV10": 2.1, "r²SCAN": 2.1, "PBEsol": 1.66, "LDA": 1.89, "HSE06": 2.96}}, "layered hexagonal (held flat)": {"r²SCAN+rVV10": {"a_A": 3.286, "c_A": 4.856, "c_over_a": 1.478, "mean_u": 0.5, "least_and_most_buckling_of_a_column_A": [0.0, 0.0], "volume_per_cation_site_A3": 22.7, "by_element": {"Ga": {"coordination": 3.2, "bond_A": 1.893, "bader_charge_e": 1.69}, "Lu": {"coordination": 4.4, "bond_A": 2.155, "bader_charge_e": 1.96}, "N": {"coordination": 3.1, "bond_A": 1.902, "bader_charge_e": -1.72}}, "mean_stress_in_the_plane_GPa": -8.6}, "r²SCAN": {"a_A": 3.293, "c_A": 4.902}, "PBEsol": {"a_A": 3.29, "c_A": 4.867}, "LDA": {"a_A": 3.259, "c_A": 4.815}, "gap_eV": {"r²SCAN+rVV10": 1.96, "r²SCAN": 1.92, "PBEsol": 1.49, "LDA": 1.76, "HSE06": 2.8}, "last_filled_and_first_empty_levels'_shifts_from_the_wurtzite_phase_eV": {"HSE06": [0.45, 0.29]}}}, "r²SCAN+rVV10_structure_of_the_wurtzite_phase": {"cell_A": [[9.857, 0.0, 0.0], [0.0, 11.382, 0.0], [0.0, 0.0, 10.276]], "fractional_positions": {"Ga": "0.9996 0.0018 0.0002; 0.1655 0.2503 0.9990; 0.0010 0.1665 0.2512; 0.1582 0.4145 0.2479; 0.9946 0.9996 0.5014; 0.1609 0.2516 0.5015; 0.9998 0.1672 0.7502; 0.1640 0.4188 0.7525; 0.9989 0.5005 0.0002; 0.1649 0.7496 0.9999; 0.0025 0.6673 0.2513; 0.1596 0.9154 0.2476; 0.9941 0.4983 0.5014; 0.1596 0.7532 0.5015; 0.0002 0.6659 0.7499; 0.1639 0.9167 0.7545; 0.3323 0.0003 0.0038; 0.5003 0.2476 0.0031; 0.3303 0.1718 0.2486; 0.5060 0.4084 0.2519; 0.5057 0.2451 0.4986; 0.3315 0.1615 0.7529; 0.3322 0.5009 0.0086; 0.4955 0.7527 0.9963; 0.3293 0.6775 0.2492; 0.5022 0.9192 0.2478; 0.5055 0.7529 0.5046; 0.3285 0.6694 0.7511; 0.5004 0.9172 0.7532; 0.6682 0.0001 0.0001; 0.8342 0.2487 0.0006; 0.6692 0.1641 0.2503; 0.8356 0.4107 0.2509; 0.6733 0.9979 0.5007; 0.8336 0.2488 0.5006; 0.6688 0.1607 0.7505; 0.8383 0.4161 0.7515; 0.6681 0.4947 0.0009; 0.8393 0.7533 0.9987; 0.8379 0.9201 0.2506; 0.6767 0.5002 0.5028; 0.8344 0.7504 0.5033; 0.6716 0.6697 0.7537; 0.8356 0.9173 0.7511", "Lu": "0.3324 0.9997 0.4900; 0.4999 0.4146 0.7440; 0.3289 0.5038 0.4793; 0.6671 0.6674 0.2406", "N": "0.0002 0.0039 0.1896; 0.1642 0.2508 0.1886; 0.9983 0.1642 0.4424; 0.1448 0.4095 0.4356; 0.0001 0.0015 0.6927; 0.1670 0.2506 0.6936; 0.0000 0.1670 0.9405; 0.1665 0.4176 0.9450; 0.9967 0.5012 0.1900; 0.1635 0.7503 0.1891; 0.9980 0.6637 0.4428; 0.1465 0.9116 0.4359; 0.0001 0.4997 0.6925; 0.1633 0.7528 0.6928; 0.0005 0.6657 0.9399; 0.1655 0.9167 0.9455; 0.3305 0.0023 0.1991; 0.5009 0.2448 0.1928; 0.3312 0.1848 0.4368; 0.5189 0.4096 0.4460; 0.3306 0.9961 0.7011; 0.5004 0.2302 0.6877; 0.3325 0.1664 0.9444; 0.4969 0.4157 0.9545; 0.3334 0.5012 0.2059; 0.4850 0.7600 0.1835; 0.3327 0.6909 0.4381; 0.5193 0.9117 0.4368; 0.3184 0.5083 0.6900; 0.5005 0.7500 0.6968; 0.3311 0.6661 0.9428; 0.5000 0.9193 0.9433; 0.6694 0.9996 0.1899; 0.8356 0.2465 0.1914; 0.6708 0.1626 0.4406; 0.8342 0.4136 0.4412; 0.6692 0.9962 0.6922; 0.8328 0.2494 0.6918; 0.6673 0.1664 0.9418; 0.8348 0.4145 0.9416; 0.6695 0.4829 0.1890; 0.8504 0.7595 0.1873; 0.6687 0.6657 0.4513; 0.8345 0.9150 0.4415; 0.6837 0.5077 0.6925; 0.8364 0.7526 0.6944; 0.6677 0.6668 0.9493; 0.8343 0.9184 0.9408"}}, "run_times": ["one phase's search with PET-MAD, and its r²SCAN+rVV10 relaxations in our DFT code (96 atoms): 175 s on 4 vCPUs (AMD EPYC).", "one phase's search with PET-MAD, and its r²SCAN+rVV10 relaxations in our DFT code (96 atoms): 116 s on 8 vCPUs (AMD EPYC).", "one phase's r²SCAN+rVV10 relaxations in our DFT code as a clamped film, with starts and steps from PET-MAD (96 atoms): 116 s on 8 vCPUs (Intel Xeon).", "one route's r²SCAN+rVV10 relaxations and elastic bands in our DFT code, with starts and steps from PET-MAD (96 atoms): 1,646 s on 8 vCPUs (Intel Xeon).", "r²SCAN+rVV10 single points in our DFT code, with a search for lower electronic states and Bader charges (96 atoms): 684 s on 8 vCPUs (Intel Xeon).", "the phases, bands and saddle relaxed again in r²SCAN, in our DFT code, with steps from PET-MAD (96 atoms): 737 s on 8 vCPUs (AMD EPYC).", "r²SCAN single points in our DFT code, with a search for lower electronic states (96 atoms): 139 s on 8 vCPUs (Intel Xeon).", "the phases, bands and saddle relaxed again in PBEsol, in our DFT code, with steps from PET-MAD (96 atoms): 397 s on 8 vCPUs (Intel Xeon).", "PBEsol single points in our DFT code, with a search for lower electronic states (96 atoms): 83 s on 8 vCPUs (Intel Xeon).", "the phases, bands and saddle relaxed again in LDA, in our DFT code, with steps from PET-MAD (96 atoms): 820 s on 8 vCPUs (Intel Xeon).", "LDA single points in our DFT code, with a search for lower electronic states (96 atoms): 150 s on 8 vCPUs (Intel Xeon).", "HSE06 single points in our DFT code, with a search for lower electronic states (96 atoms): 1,289 s on 16 vCPUs (AMD EPYC)."]}